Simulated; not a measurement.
{"formula": "Mg14FeAlO16", "space_group": "Pmmm", "property": "band gap", "method": {"name": "HSE06, without phonons or spin–orbit coupling", "program": "dft", "known_error": "In our tests on 44 magnetic insulators of 3d metals, HSE06 missed the measured gap, mostly an edge of absorption, by 0.7 eV on average, and was usually too wide."}, "notes": ["The remaining notes are on the crystal's structure and ground state.", "r²SCAN+U can choose the wrong magnetic order, or give one to a crystal that really has none."], "caution": "The crystal's structure or ground state is in some doubt; see the notes after the results.", "values": {"band_gap_eV": 1.21, "gap_type": null, "least_direct_gap_eV": null, "sizes_of_the_largest_moments_within_atomic_spheres_μB": {"Fe": 2.62}}, "structure": {"cell": {"a": 4.194, "b": 8.402, "c": 8.45}, "sites": [["Mg", "1a", 0, 0, 0], ["Mg", "1c", 0, 0, 0.5], ["Mg", "2o", 0.5, 0.2514, 0], ["Mg", "2p", 0.5, 0.2504, 0.5], ["Mg", "2s", 0.5, 0, 0.2485], ["Mg", "2t", 0.5, 0.5, 0.2441], ["Mg", "4u", 0, 0.2525, 0.2453], ["Fe", "1e", 0, 0.5, 0], ["Al", "1g", 0, 0.5, 0.5], ["O", "1b", 0.5, 0, 0], ["O", "1d", 0.5, 0, 0.5], ["O", "1f", 0.5, 0.5, 0], ["O", "1h", 0.5, 0.5, 0.5], ["O", "2m", 0, 0.2378, 0], ["O", "2n", 0, 0.2631, 0.5], ["O", "2q", 0, 0, 0.2557], ["O", "2r", 0, 0.5, 0.2841], ["O", "4v", 0.5, 0.251, 0.2507]], "relaxed_in": "r²SCAN+U (U = 2.5 eV on Fe)", "starting_structure": "a calculated one from the Materials Project"}, "ground_state": {"method": "r²SCAN+U", "program": "dft", "energy_above_hull_meV_per_atom": 86, "band_gap_eV": 0.95, "magnetic_order": "antiferromagnetic"}, "notes_on_the_results": {"notes": ["Whether the gap is direct is left open, since the calculated cell, of 64 atoms, is nearly 32 copies of a smaller one, whose bands it folds together.", "The remaining notes are on the crystal's structure and ground state.", "The lowest calculated mixture of competing phases rests on the fitted energy of Fe, with which that metal's compounds are usually off by 0.1 eV for each of its atoms, and seldom by over 0.3. Alloys and other metal-rich compounds of Fe are left out in r²SCAN+U, and one of them might lower the mixture."]}, "run_times": {"this_property": ["HSE06 single point with band energies, 2 runs (64 atoms, 15 k-points, bands at 5 k-points, spin-polarised): 1.8 to 2.2 min each on 32 vCPUs (AMD EPYC).", "PBEsol+U single point, 2 runs (64 atoms, 6 k-points, spin-polarised): 29 to 35 s each on 4 vCPUs (AMD EPYC).", "PBEsol+U search for the lowest filling of the orbitals (64 atoms, 6 k-points, spin-polarised, light settings): 86 s on 16 vCPUs (AMD EPYC).", "Together these used 2.6 vCPU-hours."]}}